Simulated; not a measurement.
{"formula": "K2MgSnTe4", "space_group": "I-42m", "property": "refractive index and optical absorption", "method": {"name": "r²SCAN+rVV10 by independent particles, moved to HSE06's gap, without excitons, local fields, phonons or spin–orbit coupling", "program": "dft", "known_error": "In our tests on 54 crystals with direct gaps over 1.2 eV, it missed the refractive index measured below the gap by 3% on average, while Abbe numbers were about a quarter too high, and absorption near the edge was often only half the measured."}, "notes": ["If p, d or f levels of Te form a band edge, spin–orbit coupling mixes them, which can brighten a weak or forbidden transition, though not one that parity forbids.", "The onsets share the error of HSE06's gap. In our tests on 150 semiconductors to which it gave 1 to 4 eV, HSE06 missed the measured gap by 0.3 eV on average, and was up to about 1 eV too narrow in ionic ones.", "Coordinates of k are in the reciprocal axes of the conventional cell.", "The remaining notes are on the crystal's structure and ground state.", "The gap in r²SCAN+rVV10 is typically 20 to 30% too narrow, by our tests.", "With spin–orbit coupling a gap in r²SCAN+rVV10 is usually too narrow, so it needn't be nearer the real one than the gap without."], "caution": "Some of these results are doubtful; see the notes after them.", "values": {"refractive_index_at_long_wavelengths": 2.56, "electronic_permittivity": 6.56, "refractive_index_at_589_nm": 2.93, "refractive_index_at_589_nm_by_polarisation": {"across c": 2.81, "along c": 3.16}, "birefringence_at_long_wavelengths": 0.25, "birefringence_at_589_nm": 0.348, "abbe_number": null, "onset_of_direct_absorption_at_1_per_μm_eV": 2.39, "onset_above_band_gap_eV": 0.77, "onset_of_direct_absorption_at_10_per_μm_eV": 2.61, "direct_absorption_at_589_nm_per_μm": 0.094, "efficiency_of_an_ideal_solar_cell_0.5_μm_thick_by_direct_absorption_percent": 10.7}, "structure": {"cell": {"a": 8.612, "c": 7.274}, "sites": [["K", "4c", 0, 0.5, 0], ["Mg", "2a", 0, 0, 0], ["Sn", "2b", 0, 0, 0.5], ["Te", "8i", 0.1754, 0.1754, 0.2571]], "relaxed_in": "r²SCAN+rVV10", "starting_structure": "a calculated one, made by putting other elements into a structure from the Materials Project or the Crystallography Open Database and relaxing it with the learned potential PET-OMat"}, "ground_state": {"method": "r²SCAN+rVV10", "program": "dft", "energy_above_hull_meV_per_atom": 0, "magnetic_order": "none"}, "notes_on_the_results": {"notes": ["Every transition is moved up by 0.44 eV, which makes the least direct gap 1.78 eV, as in HSE06. The band gap in HSE06 is 1.62 eV, and without phonons nothing is absorbed between the two.", "The transition across r²SCAN+rVV10's least direct gap, at the zone-boundary point k = (1, 0, 0), is forbidden or nearly so: its Kane energy 2|p|²/m is under 0.01 eV. The first transition at that point whose mean Kane energy is 1 eV or more lies 1.63 eV higher.", "Direct absorption that is under 1 per μm, but can still matter in a thick piece, begins at the least direct gap of 1.78 eV.", "The polarisations' onsets lie close together: their spread, from where one reaches 1 per μm to where all do, is 0.07 eV.", "Up to 9 eV, the mean ε₂, smoothed by 0.1 eV, has peaks of 8.3 at 3.0 eV, 10 at 5.0 eV and 11 at 5.9 eV.", "Light of 589 nm lies above the direct gap, so the index there is the real part of a complex one, which we haven't tested and which can change fast with the wavelength. The mean index rises by 0.6119 from 656 to 486 nm, for an Abbe number of 3.2, which doesn't count, since the crystal absorbs at or near those wavelengths.", "Sunlight (AM1.5G) offers 24.7 mA/cm² above the band gap of 1.62 eV, of which a film 500 nm thick on a mirror, with no reflection at its front, absorbs 9.0 by direct transitions. With only the radiative loss of a perfect absorber with that gap, a film's efficiency would be 10.7%.", "Spin–orbit coupling, which is left out, narrows the band gap by 0.15 eV, but hardly changes the least direct one."]}, "run_times": {"this_property": ["HSE06 single point with band energies (8 atoms, 4×4×4 k-mesh, bands at 2 k-points): 16 s on 16 vCPUs (Intel Xeon 6975P-C).", "r²SCAN+rVV10 single point with independent-particle optics (8 atoms, 4×4×4 k-mesh, 100 bands, k·p interpolation between the k-points): 90 s on 4 vCPUs (Intel Xeon).", "r²SCAN+rVV10 single point with independent-particle optics (8 atoms, 4×4×4 k-mesh, 1 k-point for the optics, 14 empty bands): 45 s on 4 vCPUs (Intel Xeon).", "Together these used 13 vCPU-minutes."]}}